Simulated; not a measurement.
{"formula": "Rh2Si", "space_group": "Pnma", "property": "relaxed structure and ground state", "method": {"name": "MS2", "program": "VASP 6.6.1", "in_general": "The crystal is relaxed with density functional theory in VASP, a plane-wave PAW code, using MS2, a meta-GGA functional, with spin. DFT starts from a learned potential's guess (PET-MAD or PET-OMat) where that lies near the starting structure, and from the starting structure too where the guess goes far. A few collinear magnetic orders are tried wherever a moment survives, and the relaxation keeps the starting symmetry unless such an order lowers it. All this is at 0 K, for perfectly ordered crystals, without zero-point energy, spin–orbit coupling, a Hubbard U or long-range dispersion forces. VASP gives the energies, forces and stresses, and our own optimiser moves the atoms and the cell, with the stress corrected for the finite cutoff. In our tests, runs on one structure settled in states up to 0.17 eV per atom apart, and volumes were up to 8% too small."}, "structure": {"cell": {"a": 5.334, "b": 3.916, "c": 7.435}, "sites": [["Rh", "4c", 0.0289, 0.25, 0.2019], ["Rh", "4c", 0.163, 0.25, 0.5692], ["Si", "4c", 0.2143, 0.25, 0.8949]], "relaxed_in": "MS2", "starting_structure": "a calculated one from the Materials Project", "before_relaxation": {"space_group": "Pnma", "cell": {"a": 5.457, "b": 3.926, "c": 7.376}, "sites": [["Rh", "4c", 0.027, 0.25, 0.1964], ["Rh", "4c", 0.159, 0.25, 0.5699], ["Si", "4c", 0.2232, 0.25, 0.8937]]}}, "values": {"volume_Å3_per_atom": 12.94, "density_g_per_cm3": 10.0, "formation_energy_eV_per_atom": -0.67, "band_gap_eV": 0.0, "magnetic_order": "none"}, "notes_on_the_results": {"notes": ["Relaxed Rh₂Si: space group Pnma, 12 atoms in the primitive cell, 12.94 Å³ per atom, 10.00 g/cm³", "Neighbours: Rh1 has 5 Si (2 at 2.46, 1 at 2.49 and 2 at 2.79 Å) and 8 Rh at 2.74 to 2.82 Å. Rh2 has 5 Si (1 at 2.41, 3 at 2.44 and 1 at 2.95 Å) and 8 Rh at 2.74 to 2.82 Å. Si has 10 Rh (7 at 2.41 to 2.49 and 3 at 2.79 to 2.95 Å). The shortest Si–Si distance is 3.39 Å.", "Formation energy: −0.670 eV per atom, from fcc Rh (space group Fm-3m) and Si (space group Fd-3m).", "Magnetism: no moments. No lower state came from starting with parallel spins.", "Band gap (MS2): none, so it is a metal. The density of states at the Fermi level, averaged over about 0.1 eV, is 0.60 per eV per atom."]}, "run_times": {"this_calculation": ["VASP, MS2 single point, 3 runs (12 atoms, light settings): from 3.3 min (144 k-points) to 6.4 min (144 k-points, spin-polarised) on 4 vCPUs, summing to 15 min.", "VASP, MS2 single point (12 atoms, 288 k-points): 2.8 min on 16 vCPUs (AMD EPYC).", "The learned potential PET-OMat, finite-difference Hessian to precondition DFT's relaxation, 2 runs (12 atoms): 8 to 9 s each on 4 vCPUs (Intel Xeon).", "VASP, MS2 relaxation, 2 runs (12 atoms): 7.6 min (120 k-points, 5 steps) and 9.0 min (288 k-points, 3 steps) on 16 vCPUs (AMD EPYC).", "VASP, MS2 single point with band energies (12 atoms, 280 k-points, bands at 150 k-points): 12 min on 16 vCPUs (AMD EPYC).", "Together these used 9.3 vCPU-hours."]}}